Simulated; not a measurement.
{"step": "MoH2Cp2* + O* → MoH2(cyclo[CCHCHCHCH])(Cp)* + OH*", "covered_by": "O*, 18 in the cell, or 10.8 a nm²", "abbreviations": {"Cp": "cyclopentadienyl, C5H5"}, "face": "Mo(321)", "about": "Part of a network of reactions for the thermal atomic layer deposition of Mo on itself. The slab was cut from the crystal at rev-vdW-DF2's lattice (a = 3.149 Å), and is 8.2 Å thick, with its lowest 45% of atoms held. It has narrow (110) terraces, between close-packed steps. In rev-vdW-DF2's tests of this slab with Cl, CO and an adatom, a finer k-mesh than the energies' moved an energy of adsorption by up to 0.02 eV (0.9%), a wider cell (where the site was the same) by 0.010 eV (0.5%), and more held layers by 0.007 eV (0.4%), where the percentages are of those energies' mean size.", "method": "Plane-wave PAW DFT in our DFT code. rev-vdW-DF2 made the structures and vibrations, from starts that learned potentials proposed, and r²SCAN+rVV10, optB88-vdW and RPBE are single points on those structures. optB88-vdW is close kin to rev-vdW-DF2, so their agreement shows little. RPBE has no dispersion, so it binds large fragments too weakly, to the slab and to each other. A star marks what is adsorbed. Energies are electronic, with no zero-point energy unless they say so. PET-MAD ran with D3 dispersion. The slab is Mo99, with its lowest 45 atoms held, in a cell of 1.67 nm² by 27.5 Å, with a dipole correction. Its k-mesh is 2×2 shifted for structures and 2×2 shifted for energies, which are extrapolated from a Gaussian smearing of 0.2 eV. Each energy had a search for lower electronic states. rev-vdW-DF2's also tested for a magnet, and the other methods have spin only where it found one. In a bond or a structure the slab's atoms are marked (s) and the layer's (l), and z is from the slab's highest atom under the layer alone. Atoms count as bonded within 1.22 times the sum of their covalent radii plus 0.1 Å, and hollows of different stacking aren't told apart. Wavenumbers are with the slab held still, so by the reduced mass the stretch of a bond to one of its atoms is too low, by up to about half where that atom is much the lighter. The layer is held still too, so the stretch of a heavy atom's bond to one of its light atoms can be several times too low. The layer's copies are spectators, and whatever the equation names is added to them. Every structure has that same count, which stay whole on the slab but are arranged anew, and its energy is taken against the layer alone, as its own search arranged it, which needn't be the lowest way. What is added can squeeze the spectators into the rest of a small cell, which can cost more than on a wide face at this coverage. Only a metal atom that is added, bare or in a complex, may bond to spectators, and not if one of its ligands is their like. Any other bond to one counts as another species, and so as another step. Whether such a layer would form, or last at a process's temperature, isn't tested here. Each reactant and product is at its lowest found, in a cell of its own with the whole layer. But MoH2Cp2* was sought by landing the free molecule, so a lower form may lie behind a barrier. A path may pass through such a form, and the values still count from the given one.", "the_layer_alone_in_rev-vdW-DF2": {"copies_by_their_bonds": {"O to 3 Mo": 18}}, "search": "The learned potential PET-MAD began 18 scans and 40 guesses with the bonds half made, tried tops in 64 further arrangements of the spectators, and refined the lowest. Another search began from a low pose of MoH2Cp2* that DFT had relaxed. DFT tried only the lowest few paths, and a lower one may exist. Moves between sites, of the spectators too, are taken to be faster than the step.", "known_errors": ["Against 15 barriers of small molecules on Ru, Rh, Ir and NiAl, derived from measurements (three are those of functionals that match molecular beams, one of them RPBE), the mean absolute error was 0.41 eV (46% of the mean size) in rev-vdW-DF2, 0.50 (55%) in r²SCAN+rVV10, 0.35 (39%) in optB88-vdW and 0.16 (18%) in RPBE. On average rev-vdW-DF2 put the 7 from the gas 0.56 eV (77%) too low, the 5 splittings on the surface 0.29 eV (31%) too low and the 3 recombinations 0.28 eV (22%) too high. In rev-vdW-DF2, 29 differences between them of over 0.2 eV (0.87 on average) were 58% off, and 86% had the right sign. So rev-vdW-DF2 missed our pass mark (0.2 eV and 25%, with differences under 50% off and 85% right in sign). RPBE met it. Trends between faces are barely tested. No measured case had a halogen, a precursor or a large ligand, or was on Mo or a silicide.", "In all 26 whole reactions that were checked against tabulated enthalpies (of metal halides, carbonyls and RuO₄), all four methods put the way from the gaseous precursor to the film too far uphill, by a mean 1.6 to 1.9 eV a molecule (47% to 57% of the mean size). Their spread doesn't show this error, and how it's shared among the steps is unknown.", "That check is of clean faces. Among spectators only two values were checked, water's binding among O on Ru and CO's barrier to burning among O on Rh (with 0.44 of a layer, against the measured 0.5), and the mean absolute error was 0.18 eV (20% of the mean size) in rev-vdW-DF2, 0.33 (37%) in r²SCAN+rVV10, 0.18 (21%) in optB88-vdW and 0.27 (30%) in RPBE. These are too few for a pass.", "A lower arrangement may exist. A fragment that is no step's reactant has seldom had such a start.", "Of 161 random states and tops on covered faces, a search twice as long from another seed found one lower by over 0.1 eV for 29 (18%), by 1.12 eV at most, and only a higher one for 25. It found one for 1 of the 2 that had none.", "In 14 random cases with no spin in the narrower cells, VASP's r²SCAN+rVV10 gave the saddles' heights over their two ends within 0.008 eV of this program's on average (1.0% of their mean size), and 0.04 eV at worst."], "outcome": "The top is a saddle that was converged on DFT's forces, with a negative curvature along its mode. DFT relaxations from its two sides gave the structures before and after it. Those could stop at 0.05 eV/Å, so either may be a shelf and no true minimum.", "top_above_the_reactants_eV": {"covered": {"rev-vdW-DF2": 2.05, "r²SCAN+rVV10": 2.26, "optB88-vdW": 2.0, "RPBE": 1.8, "range": "0.46 eV, 23% of their mean size (0.26 eV without RPBE)"}, "clean": {"rev-vdW-DF2": 2.18, "r²SCAN+rVV10": 2.38, "optB88-vdW": 2.06, "RPBE": 1.73}}, "rise_of_the_top_from_the_clean_face_eV": {"rev-vdW-DF2": 3.54, "r²SCAN+rVV10": 3.75, "optB88-vdW": 3.46, "RPBE": 4.23, "range": "0.77 eV, 21% of their mean size (0.29 eV without RPBE)", "signs": "agree"}, "rates": {"about": "By transition-state theory, at kT/h over the highest in free energy of the top and the two sides, with no tunnelling, diffusion or count of equivalent paths. Where two fragments meet, a constant is per site, and is to be multiplied by both coverages. The adsorbate's atoms vibrate harmonically on a rigid slab, with imaginary modes and those under 50 cm⁻¹ raised to that, which understates the entropy of what is loosely bound. They leave out the layer's own vibrations and the entropy of its arrangements. The products apart have no energy here, so no rise to them is counted.", "°C": [200, 300, 400], "forward": {"rev-vdW-DF2_zero_point_change_to_the_top_eV": -0.11, "rev-vdW-DF2_prefactor_over_the_top_at_300_°C_per_s": "1.4e+13", "log10_rate_constant_per_s": {"rev-vdW-DF2": [-7.6, -3.9, -1.4], "r²SCAN+rVV10": [-9.8, -5.8, -2.9], "optB88-vdW": [-7.0, -3.5, -1.0], "RPBE": [-4.9, -1.7, 0.5], "range": [4.9, 4.1, 3.4], "range_without_RPBE": [2.8, 2.3, 1.9]}}}, "in_rev-vdW-DF2": {"apart": {"MoH2Cp2*": "Mo to 4 Mo; C to 1 Mo (×3); C to 3 Mo; C to 2 Mo (×2); H to 1 Mo; H to 2 Mo", "O*": "O to 3 Mo"}, "along_the_path": {"before": {"eV_against_the_top_on_the_structures_mesh": -1.15, "parting_C4–H5_Å": 1.11, "forming_H5–O24_Å": 2.29, "bonded": "Mo to 6 Mo; C to 2 Mo (×2); H to 1 Mo; C to 1 Mo (×2); H to 2 Mo (×2); O to 3 Mo"}, "top": {"eV_against_the_top_on_the_structures_mesh": 0.0, "parting_C4–H5_Å": 1.54, "forming_H5–O24_Å": 1.25, "bonded": "Mo to 6 Mo; C to 3 Mo; H to 1 Mo (×2); C to 2 Mo; C to 1 Mo (×2); H to 2 Mo (×2); O to 3 Mo"}, "after": {"eV_against_the_top_on_the_structures_mesh": -0.96, "parting_C4–H5_Å": 3.31, "forming_H5–O24_Å": 0.98, "bonded": "Mo to 6 Mo; C to 2 Mo (×2); H to 1 Mo; C to 1 Mo (×2); H to 2 Mo (×2); O to 3 Mo"}}, "at_the_top": {"bonds_to_the_slab_Å": {"Mo1–Mo(s)": [2.7, 2.73, 2.96, 3.0, 3.02, 3.4], "C2–Mo(s)": [2.25, 2.4, 2.7], "H3–Mo(s)": [2.14], "C4–Mo(s)": [2.23, 2.37], "H5–Mo(s)": [2.03], "C18–Mo(s)": [2.5], "C20–Mo(s)": [2.35], "H22–Mo(s)": [1.91, 1.99], "H23–Mo(s)": [1.95, 1.98], "O24–Mo(s)": [2.1, 2.11, 2.19]}, "own_bonds_Å": {"C2–H3": 1.15, "C2–C4": 1.52, "C4–C6": 1.44, "Mo1–C8": 2.43, "C6–C8": 1.41, "Mo1–C10": 2.51, "C2–C10": 1.47, "C8–C10": 1.42, "Mo1–C14": 2.35, "C12–C14": 1.42, "Mo1–C16": 2.58, "C14–C16": 1.44, "C16–C18": 1.42, "C12–C20": 1.44, "C18–C20": 1.44, "Mo1–H22": 1.79, "Mo1–H23": 1.92, "H5–O24": 1.25}, "bader_charge_e": -1.86, "bader_charges_e": {"Mo1": 0.7, "C2": -0.37, "C4": -0.51, "C6": -0.02, "C8": -0.13, "C10": -0.13, "C12": -0.05, "C14": -0.18, "C16": -0.13, "C18": -0.12, "C20": -0.22, "O24": -1.07}, "work_function_eV": {"the_layer_alone": 5.27, "with_it": 5.13}, "wavenumbers_cm-1": "1519i 57 99 115 133 145 155 169 182 204 221 225 267 274 292 351 386 410 486 545 571 573 580 731 756 762 777 780 795 812 821 833 839 858 866 880 885 896 923 938 977 994 1000 1037 1057 1061 1067 1079 1088 1093 1128 1134 1167 1238 1284 1313 1330 1334 1381 1385 1388 1396 1601 2452 3061 3116 3125 3129 3133 3143 3146 3150", "to_the_nearest_spectators_Å": ["H13–O(l) 2.63", "O24–O(l) 2.69", "C18–O(l) 2.72"], "structure_Å": "Mo1 0.00 0.00 0.87; C2 -0.19 3.18 1.26; H3 -0.63 4.18 1.61; C4 1.32 3.12 1.07; H5 2.44 4.17 1.17; C6 1.76 2.07 1.95; H7 2.80 1.78 2.09; C8 0.67 1.51 2.65; H9 0.77 0.87 3.53; C10 -0.53 2.08 2.17; H11 -1.53 1.98 2.59; C12 -1.78 -1.91 2.34; H13 -2.85 -1.77 2.20; C14 -0.88 -0.93 2.84; H15 -1.21 -0.04 3.37; C16 0.43 -1.54 2.90; H17 1.33 -1.12 3.34; C18 0.30 -2.89 2.50; H19 1.08 -3.65 2.60; C20 -1.07 -3.15 2.18; H21 -1.53 -4.14 2.27; H22 1.61 0.36 0.19; H23 -1.12 -1.16 -0.16; O24 3.38 4.87 0.77; Mo(s) 2.24 0.71 -1.59; Mo(s) -0.13 -0.63 -1.75; Mo(s) 0.11 2.41 -0.84; Mo(s) -2.12 1.08 -0.99; Mo(s) -0.15 -2.87 0.04; Mo(s) 2.16 -1.55 0.25; Mo(s) 0.40 5.40 -0.16; Mo(s) -1.90 4.15 -0.12; Mo(s) 2.43 3.65 -0.79; Mo(s) 4.82 5.11 -0.75; Mo(s) 2.66 6.76 0.17; O(l) -3.63 -2.38 -0.24; O(l) 1.13 6.25 1.33; O(l) 0.62 -4.72 0.51"}}, "notes": ["Some of the clean face's values are from a cell of another width.", "The two faces' tops are bound in unlike ways, so their difference includes a change of path."], "doubts": ["Some of these results are doubtful; see the notes after them."], "notes_on_the_results": {"doubts": ["MoH2Cp2* has a ring that lies on the surface, and holds its Mo by only one carbon, so it's well on the way to splitting.", "In rev-vdW-DF2 2 of 3 starts of MoH2Cp2* didn't stay as they were. The lowest of those became MoHCp2* + H*, 0.63 eV below the given state, which may be short-lived.", "On PET-MAD 7 of 56 starts of MoH2Cp2* broke up, so it may split where it reaches the slab, as most of those starts put it in a ready hole in the layer. Its state is only the lowest that stayed whole.", "MoH2Cp2* on the clean face has a ring that lies on the slab, and holds its Mo by only one carbon, so it's well on the way to splitting.", "On PET-MAD 18 of 112 starts of MoH2Cp2* on the clean face broke up, so it may split as it lands. Its state is only the lowest that stayed whole."]}, "run_times": ["a search for a fragment's layers with the learned potential PET-MAD (139 atoms): 3,742 s on 16 vCPUs (AMD EPYC).", "anneals by molecular dynamics, and relaxations with a learned potential, and not DFT (117 atoms): 138 s on one shared H100.", "relaxations with a learned potential, and not DFT (117 atoms): 1 s on one shared H100.", "rev-vdW-DF2 relaxation of a slab in our DFT code, 4 runs (117 atoms): 170 to 453 s each on 16 vCPUs (AMD EPYC, Intel Xeon).", "rev-vdW-DF2 single point on a slab in our DFT code, with a search for lower electronic states, 4 runs (117 to 141 atoms): 123 to 853 s each on 16 vCPUs (AMD EPYC, Intel Xeon).", "a search for a fragment's poses with the learned potential PET-MAD (122 atoms): 1,407 s on 16 vCPUs (AMD EPYC).", "a search for a step's saddles with the learned potential PET-MAD, 3 runs (123 to 141 atoms): 1,489 to 3,165 s each on 16 vCPUs (AMD EPYC).", "a search for a fragment's poses among spectators with the learned potential PET-MAD (140 atoms): 1,596 s on 16 vCPUs (AMD EPYC).", "rev-vdW-DF2 search for a saddle and its ends in our DFT code, with the learned potential PET-MAD choosing the steps, 2 runs (141 atoms): 2,808 to 3,202 s each on 16 vCPUs (Intel Xeon).", "r²SCAN+rVV10 single point on a slab in our DFT code, with a search for lower electronic states, 2 runs (117 to 141 atoms): 403 to 620 s each on 16 vCPUs (AMD EPYC, Intel Xeon).", "optB88-vdW single point on a slab in our DFT code, with a search for lower electronic states, 2 runs (117 to 141 atoms): 100 to 109 s each on 16 vCPUs (AMD EPYC, Intel Xeon).", "RPBE single point on a slab in our DFT code, with a search for lower electronic states, 2 runs (117 to 141 atoms): 69 to 89 s each on 16 vCPUs (AMD EPYC).", "rev-vdW-DF2 force constants of an adsorbate by finite differences in our DFT code, 4 runs (141 atoms): 1,341 to 2,041 s each on 16 vCPUs (AMD EPYC, Intel Xeon)."]}